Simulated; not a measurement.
{"formula": "MgTiAl2", "space_group": "P4/mmm", "property": "relaxed structure and formation energy", "method": {"name": "r²SCAN", "program": "dft", "known_error": "On alloys and other crystals with few anions or none in our tests, it missed measured formation enthalpies by 0.05 eV per atom and volumes by 1.5% on average. Its competing phases and elements may have used any of our builds. Put on one zero, their energies agreed within 0.13 meV per atom in nine of ten, but about one magnetic run in fifty ended in another state."}, "notes": ["A learned potential took the relaxation's first steps, and DFT finished it. No distortion of lower symmetry was looked for, except any that an order of spins or orbitals brings, so the crystal may be unstable against one.", "The hull is built from a list of measured and predicted phases of these elements, in the same method. Most of those were relaxed by a learned potential and then loosely by DFT, which in a few left the potential's cell as it was.", "In our tests the cohesive energies of 22 transition metals missed by 0.4 eV per atom on average, and a compound carries its elements' errors in proportion.", "The states at the Fermi level are averaged over about 0.1 eV.", "The formation energy is relative to hcp Mg, ω-Ti (lower in r²SCAN than its usual form) and fcc Al.", "Our list of phases has no other structure of this formula, so none was compared."], "caution": "Some of these results are doubtful; see the notes after them.", "structure": {"cell": {"a": 4.099, "c": 3.998}, "sites": [["Mg", "1a", 0, 0, 0], ["Ti", "1c", 0.5, 0.5, 0], ["Al", "2e", 0, 0.5, 0.5]], "relaxed_in": "r²SCAN", "before_relaxation": {"source": "a calculated one from the Alexandria database", "space_group": "P4/mmm", "cell": {"a": 4.118, "c": 3.998}, "sites": [["Mg", "1a", 0, 0, 0], ["Ti", "1c", 0.5, 0.5, 0], ["Al", "2e", 0, 0.5, 0.5]]}}, "values": {"formation_energy_eV_per_atom": -0.27, "energy_above_hull_meV_per_atom": 83, "cohesive_energy_eV_per_atom": 3.67, "band_gap_eV": 0.0, "states_at_fermi_level_per_eV_per_atom": 0.26, "unenhanced_sommerfeld_coefficient_mJ_per_K2_per_mol_of_atoms": 0.62, "density_g_per_cm3": 3.12, "volume_Å3_per_atom": 16.8, "magnetic_order": "antiferromagnetic", "kind_of_order_is_decided_in_this_method": true, "net_moment_μB_per_formula_unit": 0.0, "dimensions_of_bonding": 3, "is_polar": false, "nearest_neighbours_Å": {"Mg–Al": 2.86, "Ti–Al": 2.86}, "neighbours": {"Mg": "8 Al at 2.86 Å and 4 Ti at 2.90 Å [cuboctahedron]", "Ti": "8 Al at 2.86 Å and 4 Mg at 2.90 Å [cuboctahedron]", "Al": "4 Mg at 2.86 Å, 4 Ti at 2.86 Å and 4 Al at 2.90 Å [cuboctahedron]"}, "shortest_distances_of_other_pairs_Å": {"Mg–Mg": 4.0, "Ti–Ti": 4.0}, "lowest_mixture_of_other_formulas": [{"formula": "TiAl2", "space_group": "I4_1/amd", "share_of_atoms": 0.75, "formation_energy_eV_per_atom": -0.471, "structure_is_from": "the Materials Project"}, {"formula": "Mg", "share_of_atoms": 0.25}], "energy_above_that_mixture_meV_per_atom": 83}, "notes_on_the_results": {"notes": ["The relaxed crystal is itself among the listed phases, one built by analogy with a form of TiZnAl₂.", "Only some starts reach its moments, and DFT often gives such a metal moments that the real one lacks, so this one's may not be real.", "Its electrons could fill whole bands, but these overlap the next by at least 0.99 eV."]}, "run_times": {"relaxation_and_ground_state": ["The learned potential PET-MAD, first guess at the structure, which DFT may not use (4 atoms): 13 s on 4 vCPUs (AMD EPYC).", "r²SCAN single point, 10 runs: from 5 s (4 atoms, 128 k-points, spin-polarised) to 10 s (8 atoms, 216 k-points, spin-polarised, light settings) on 4 vCPUs (AMD EPYC), summing to 67 s.", "r²SCAN single point, 2 runs (8 atoms, 1,536 k-points, spin-polarised): 8 to 22 s each on 16 vCPUs (AMD EPYC).", "r²SCAN relaxation, 2 runs (4 atoms, 588 k-points, 4 steps): 7 to 8 s each on 4 vCPUs (AMD EPYC).", "r²SCAN relaxation, 4 runs: from 7 s (4 atoms, 3,072 k-points, 4 steps) to 20 s (8 atoms, 1,536 k-points, spin-polarised, 5 steps) on 16 vCPUs (AMD EPYC), summing to 49 s.", "r²SCAN single point with band energies (8 atoms, 1,536 k-points, bands at 165 k-points, spin-polarised): 11 s on 16 vCPUs (AMD EPYC).", "Together these used 30 vCPU-minutes."]}}